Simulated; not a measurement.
{"formula": "LaCe3Y2N6", "space_group": "C2/m", "property": "electric field gradients and quadrupole couplings", "method": {"name": "r²SCAN", "program": "dft", "known_error": "In our tests on 74 crystals, none a known magnet or with a U, 83 quadrupole couplings lay typically 10% from the measured ones, but small ones can be far off, and in four salts with nearly degenerate d orbitals Fe's Mössbauer splittings were mostly 1.6 to 3 times too large."}, "notes": ["The gradients are for atoms at rest. Vzz is the tensor's principal value of largest size. A coupling is the size of eQVzz/h, for the isotope's tabulated quadrupole moment Q (Stone, IAEA, INDC(NDS)-0833, 2021). A site's number counts its element's sites in the structure's order.", "Spin–orbit coupling is left out, which can move the gradients at and beside Ce. In our tests it moved some heavy elements' by next to nothing, and Bi's in Bi₂Se₃ by over half.", "The gradients are those of the magnetic state, whose order, uneven filling of the orbitals or slight distortion can give a site a gradient or an asymmetry that the structure's symmetry forbids. Where it makes a site's atoms differ, the largest is given. An NQR line leaves out the hyperfine field of that order, which would split it.", "The remaining notes are on the crystal's structure and ground state.", "r²SCAN leaves the 4f electron of trivalent Ce at the Fermi level, which can make an insulator a metal. A partly filled 4f shell has several states in r²SCAN, and a calculation can end in one that is up to 0.1 eV per atom above the lowest.", "r²SCAN can give a metal moments that are too large, or that the real one lacks, and can choose the wrong order."], "caution": "Some of these results are doubtful; see the notes after them.", "structure": {"cell": {"a": 6.196, "b": 10.73, "c": 6.179, "beta": 109.47}, "sites": [["La", "2a", 0, 0, 0], ["Ce", "2d", 0, 0.5, 0.5], ["Ce", "4h", 0, 0.1675, 0.5], ["Y", "4g", 0, 0.3336, 0], ["N", "4i", 0.2654, 0, 0.7503], ["N", "8j", 0.2417, 0.326, 0.7474]], "relaxed_in": "r²SCAN", "starting_structure": "a calculated one from the Alexandria database"}, "values": {"sites": {"La": {"Vzz_1e21_V_per_m2": 3.24, "asymmetry": 0.38, "isotope": "139La", "quadrupole_coupling_size_MHz": 16.2, "highest_NQR_line_MHz": 3.41}, "Ce1": {"Vzz_1e21_V_per_m2": null}, "Ce2": {"Vzz_1e21_V_per_m2": null}, "Y": {"Vzz_1e21_V_per_m2": -0.95, "asymmetry": 0.33}, "N1": {"Vzz_1e21_V_per_m2": -1.06, "asymmetry": 0.32, "Vzz_axis": "along its bonds to Ce and La", "isotope": "14N", "quadrupole_coupling_size_MHz": 0.525, "highest_NQR_line_MHz": 0.435}, "N2": {"Vzz_1e21_V_per_m2": -1.07, "asymmetry": 0.27, "Vzz_axis": "along its bonds to Ce and La", "isotope": "14N", "quadrupole_coupling_size_MHz": 0.529, "highest_NQR_line_MHz": 0.432}}}, "ground_state": {"method": "r²SCAN", "program": "dft", "energy_above_hull_meV_per_atom": 23, "magnetic_order": "antiferromagnetic", "kind_of_order_is_decided_in_this_method": false}, "notes_on_the_results": {"notes": ["In 10²¹ V/m², Vzz comes out as −9.86 (asymmetry 0.72) at Ce1 and +4.87 (asymmetry 0.52) at Ce2. That isn't given as a value, since the f shell may be partly filled, and this calculation can't be relied on for which of its orbitals are filled.", "By Löwdin's projections, N1's p orbital along the axis of Vzz holds 1.39 electrons, and the two across it 1.38 each on average; N2's p orbital along the axis of Vzz holds 1.39 electrons, and the two across it 1.38 each on average. These counts move charge from anions to cations, so they compare only between sites with like neighbours, and to about 0.03 electron. In our tests an imbalance of under 0.2 electron followed the gradient poorly.", "At La and Y, a coarser mesh of k-points may change the gradient by up to a quarter, or by 0.04 × 10²¹ V/m² where it is small.", "The remaining notes are on the crystal's structure and ground state.", "The magnetic order is undecided, since the lowest states are too close to rank with confidence."]}, "run_times": {"this_property": ["r²SCAN single point with electric field gradients, 2 runs (24 atoms, spin-polarised): 2.1 min (256 k-points) and 4.2 min (512 k-points) on 16 vCPUs (Intel Xeon).", "r²SCAN single point (24 atoms, 256 k-points, spin-polarised): 2.5 min on 16 vCPUs (Intel Xeon).", "Together these used 2.3 vCPU-hours."]}}